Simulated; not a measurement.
{"formula": "LaPdPtGe2", "space_group": "P4/nmm", "property": "Bader charges", "method": {"name": "r²SCAN, with Bader's analysis of the density", "program": "our DFT code", "known_error": "In our tests on over 100 crystals, our DFT code's and VASP's mean charges of an element differed by 0.01 e in the median, and by about 0.3 e at most, in perchlorates, where our DFT code's match a calculation with all the electrons."}, "notes": ["Sites are numbered by element in the order of the structure's list, and are given only where an element's atoms differ by 0.05 e or more.", "A Bader charge is not an oxidation state: in a salt it's usually smaller, and in an alloy it also counts how the atoms share the space.", "Our own script averages the atoms' charges, and gives any maximum of the density on a bond between two like atoms of a non-metal or metalloid to those atoms.", "Electrons between the atoms, as in an electride, count as an atom's unless the density has a maximum there.", "The values leave out spin–orbit coupling."], "structure": {"origin_choice": 2, "cell": {"a": 4.416, "c": 9.986}, "sites": [["La", "2c", 0.25, 0.25, 0.2543], ["Pd", "2a", 0.75, 0.25, 0], ["Pt", "2c", 0.25, 0.25, 0.6218], ["Ge", "2b", 0.75, 0.25, 0.5], ["Ge", "2c", 0.25, 0.25, 0.8725]], "relaxed_in": "r²SCAN", "starting_structure": "a calculated one from the Open Quantum Materials Database"}, "values": {"mean_charges_e": {"La": 1.64, "Pd": -0.62, "Pt": -1.28, "Ge": 0.13}, "charges_of_unlike_sites_e": {"Ge1": 0.28, "Ge2": -0.01}, "mean_basin_volumes_Å3": {"La": 21.3, "Pd": 19.9, "Pt": 23.4, "Ge": 16.4}}, "ground_state": {"method": "r²SCAN", "program": "our DFT code", "energy_above_hull_meV_per_atom": 0, "magnetic_order": "none"}, "notes_on_the_results": {"notes": ["The remaining notes are on the crystal's structure and ground state.", "The crystal's relaxation began in space group P2_1/m with 10 atoms in the primitive cell, and ended within 0.03 Å of the higher symmetry of space group P4/nmm."]}, "run_times": {"this_property": ["Our DFT code, r²SCAN single point with Bader charges (10 atoms, 486 k-points): 24 s on 16 vCPUs (AMD EPYC)."]}}